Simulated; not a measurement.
{"formula": "NaMnZr2F11", "space_group": "C2/m", "property": "altermagnetism and spin splitting", "method": {"name": "r²SCAN+U (U = 1.7 eV on Mn)", "program": "dft", "known_error": "Its classing of a given order agreed with a second analysis for all 137 antiferromagnets in our tests, so it is as sure as the calculated order and structure."}, "notes": ["These values belong to the calculated collinear order, which may well not be the real one, and another order would have others.", "In the calculated order, spins are opposed in half of the Mn–Mn pairs at 5.74 Å and in all at 6.82 Å. The real crystal's pattern can be another.", "The remaining notes are on the crystal's structure and ground state.", "In our tests on five chlorides and bromides, the gap in r²SCAN with a U was up to 1.5 eV too narrow. We have tested no fluoride, whose gap may be several eV too narrow.", "r²SCAN+U can choose the wrong magnetic order, or give one to a crystal that really has none."], "caution": "The crystal's structure or ground state is in some doubt; see the notes after the results.", "values": {"is_altermagnet": false, "largest_spin_moment_within_a_sphere_μB": 4.28}, "structure": {"cell": {"a": 9.239, "b": 6.816, "c": 7.831, "beta": 116.27}, "sites": [["Na", "2a", 0, 0, 0], ["Mn", "2c", 0, 0, 0.5], ["Zr", "4i", 0.4983, 0, 0.7676], ["F", "2d", 0, 0.5, 0.5], ["F", "4g", 0, 0.3302, 0], ["F", "4i", 0.2544, 0, 0.6506], ["F", "4i", 0.2654, 0, 0.1063], ["F", "8j", 0.0118, 0.209, 0.3057]], "relaxed_in": "r²SCAN+U (U = 1.7 eV on Mn)", "starting_structure": "a measured one from the Crystallography Open Database"}, "ground_state": {"method": "r²SCAN+U", "program": "dft", "energy_above_hull_meV_per_atom": 1, "magnetic_order": "antiferromagnetic", "kind_of_order_is_decided_in_this_method": false}, "notes_on_the_results": {"notes": ["It isn't an altermagnet, since a translation takes one spin's atoms to the other's, which makes the two spins' bands the same at every k-point. None of the orders that were searched is one.", "The remaining notes are on the crystal's structure and ground state.", "The magnetic order is undecided, since the lowest states are too close to rank with confidence.", "The gap depends on the order: in r²SCAN+U and on the same k-points, another state, with a net moment of 5.0 μB per formula unit, has a gap that is 0.13 eV narrower."]}}